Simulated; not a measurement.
{"formula": "Cu2InGaS4", "space_group": "I-4", "property": "point defect", "of": {"defect": "Pr on In's site"}, "method": {"name": "HSE06 supercell at one k-point, with the atoms held where r²SCAN left them after a search in PBEsol, and corrected for its size, with the 4f electrons of Pr held in the core, as many as Pr³⁺ has", "program": "VASP 6.6.1, with our DFT code for the band gap and the permittivities, and pydefect 0.10.1 for the correction", "known_error": "This sort of defect wasn't checked systematically, but donors' levels deeper than 0.1 eV were 0.3 eV from measured ones on average, and anion vacancies' 0.5 eV; any level at which the 4f shell of Pr gains or loses an electron is missing, and so is any charge that needs one."}, "notes": ["Charges from +2 to −2 were calculated, in a supercell of 48 atoms whose images lie 10.1 Å apart. There, at one mean-value k-point, away from Γ, VASP relaxed 14 defect structures with PBEsol, and then, with r²SCAN, the best at each charge that the defect held. A relaxation stops, often at its first step in the second functional, once it is predicted to gain under 4 meV more in the first or 8 meV in the second, and that gain is counted. One that runs out of steps may have up to 50 meV left. The size correction (after Kumagai and Oba) uses a static permittivity of 10.3 to 10.9 by axis.", "VASP then ran HSE06 on one of the defect's structures and on the perfect cell, with the atoms held. Those are the states that were stable in r²SCAN or might become so, and the hybrid hasn't tested any other charge. The valence-band top is the perfect cell's highest level, moved by r²SCAN's step from its k-point to the true top, and the gap of 1.7 eV is HSE06's by our DFT code.", "The 4f electrons of Pr are held in the core, so any band edge, level or trapping that they would bring is left out.", "An electron that might trap itself beside it wasn't sought. Only the nearest neighbours are listed, so longer bonds may be left out.", "The remaining notes are on the crystal's structure and ground state.", "r²SCAN puts Cu's and Ag's filled d levels too high, so such a compound's gap is typically 0.6 to 1.1 eV too narrow, and can close."], "structure": {"cell": {"a": 5.416, "c": 10.839}, "sites": [["Cu", "2a", 0, 0, 0], ["Cu", "2c", 0, 0.5, 0.25], ["In", "2b", 0, 0, 0.5], ["Ga", "2d", 0, 0.5, 0.75], ["S", "8g", 0.2342, 0.2363, 0.8685]], "relaxed_in": "r²SCAN", "starting_structure": "a calculated one from the Open Quantum Materials Database"}, "values": {"host_band_gap_eV": 1.67, "stable_charges": [0], "transition_levels": []}, "ground_state": {"method": "r²SCAN", "program": "our DFT code", "energy_above_hull_meV_per_atom": 4, "magnetic_order": "none"}, "notes_on_the_results": {"notes": ["The defect is neutral at every Fermi level, with no level found in the gap. No positive state was found to be stable in the gap. No negative state was found to be stable in the gap.", "Counting from the valence-band top, the study from r²SCAN's energies, in the same gap, has no level in the gap.", "At a charge of 0, it has 4 S at 2.69 Å, where In had 4 S at 2.48 Å."]}, "run_times": {"this_property": ["Our DFT code, r²SCAN single point (8 atoms, 75 k-points): 11 s on 4 vCPUs (AMD EPYC).", "Our DFT code, HSE06 single point (8 atoms, 5×5×5 k-mesh): 37 s on 16 vCPUs (AMD EPYC).", "Our DFT code, r²SCAN single point with band energies (8 atoms, 128 k-points, bands at 4 k-points): 14 s on 4 vCPUs (AMD EPYC).", "Our DFT code, r²SCAN DFPT Γ-point phonons, permittivity and Born charges with their ground state (8 atoms, 245 k-points, further k-points of its own for the field's response): 67 s on 16 vCPUs (AMD EPYC).", "pydefect, finite-size charge corrections, 14 runs: 2 to 3 s each on 4 vCPUs (AMD EPYC), summing to 40 s.", "Its runs, timed or not, include those on the perfect crystal, and the semilocal search for the defect's structures."]}}